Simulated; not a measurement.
{"formula": "Ba7Sr8", "space_group": "P4_2/mnm", "property": "Bader charges", "method": {"name": "r²SCAN, with Bader's analysis of the density", "program": "our DFT code", "known_error": "In our tests on over 100 crystals, our DFT code's and VASP's mean charges of an element differed by 0.01 e in the median, and by about 0.3 e at most, in perchlorates, where our DFT code's match a calculation with all the electrons."}, "notes": ["Sites are numbered by element in the order of the structure's list, and are given only where an element's atoms differ by 0.05 e or more.", "A Bader charge is not an oxidation state: in a salt it's usually smaller, and in an alloy it also counts how the atoms share the space.", "Our own script averages the atoms' charges, and gives any maximum of the density on a bond between two like atoms of a non-metal or metalloid to those atoms.", "Electrons between the atoms, as in an electride, count as an atom's unless the density has a maximum there."], "caution": "The crystal's structure or ground state is in some doubt; see the notes after the results.", "structure": {"cell": {"a": 15.202, "c": 8.044}, "sites": [["Ba", "2a", 0, 0, 0], ["Ba", "4f", 0.3981, 0.3981, 0], ["Ba", "8i", 0.0611, 0.7348, 0], ["Sr", "8i", 0.1313, 0.4673, 0], ["Sr", "8j", 0.1862, 0.1862, 0.2511]], "relaxed_in": "r²SCAN", "starting_structure": "a calculated one from the Alexandria database"}, "values": {"mean_charges_e": {"Ba": 0.14, "Sr": -0.12}, "charges_of_unlike_sites_e": {"Ba1": -0.26, "Ba2": 0.46, "Ba3": 0.08, "Sr1": -0.23, "Sr2": -0.02}, "mean_basin_volumes_Å3": {"Ba": 60.6, "Sr": 63.2}}, "ground_state": {"method": "r²SCAN", "program": "our DFT code", "energy_above_hull_meV_per_atom": 42, "magnetic_order": "antiferromagnetic"}, "notes_on_the_results": {"notes": ["The remaining notes are on the crystal's structure and ground state.", "DFT often gives a metal weak moments that the real one lacks, so this one's may not be real.", "In its magnetic order, a distortion strains the crystal by up to 0.2% and shifts atoms by up to 0.07 Å, which is averaged out in the structure that is given."]}, "run_times": {"this_property": ["Our DFT code, r²SCAN single point with Bader charges, with its SCF unconverged (30 atoms, 54 k-points, spin-polarised): 43 min on 16 vCPUs (Intel Xeon).", "Our DFT code, r²SCAN single point with Bader charges (30 atoms, 54 k-points, spin-polarised): 86 min on 32 vCPUs (Intel Xeon).", "Together these used 57 vCPU-hours."]}}